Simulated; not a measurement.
{"formula": "CoPa2MoO8", "space_group": "I-4", "property": "magnetic ground state among collinear orders", "method": {"name": "r²SCAN+U (U = 2.3 eV on Co and 2.7 eV on Mo)", "program": "dft", "known_error": "On oxides and halides with a U in our tests, it told rightly whether a magnet has a net moment or is an antiferromagnet in 158 of 184, missed measured ordered moments by 0.3 μB on average, and gave an order to 10 of 11 that really have none."}, "notes": ["The moments are spins alone, and a site's is that within a sphere whose radius is about 0.4 of its atom's shortest bond. That holds only a third to three quarters of a 4d or 5d ion's spin.", "A label such as Pa2 counts that element's sites, in the structure's order.", "The values with spin–orbit coupling rest on a further run, with no atom moved and the spins started along c. All the others leave it out.", "Few compounds of Pa have been made, so a missing competing phase is likelier than usual.", "The gap in r²SCAN+U may be too narrow, but a U on Mo or W can also open a gap in a crystal that is really a metal."], "caution": "Some of these results are doubtful; see the notes after them.", "values": {"magnetic_order": "ferrimagnetic", "kind_of_order_is_decided_in_this_method": true, "net_moment_μB_per_formula_unit": 1.0, "magnetisation_T": 0.081, "site_moments_μB": {"Co": 2.6, "Pa2": -0.03, "Mo": -1.08, "O2": 0.03}, "with_spin_orbit": {"sizes_of_spin_moments_μB": {"Co": 2.6, "Mo": 1.07}, "net_spin_moment_μB_per_formula_unit": 1.0}, "without_it_on_the_same_k_points": {"sizes_of_spin_moments_μB": {"Co": 2.6, "Mo": 1.08}, "net_spin_moment_μB_per_formula_unit": 1.0}, "list_of_orders": [{"order": "the ground state's order (spins opposed in all of the Co–Mo pairs at 3.73 Å and none of the Co–Co pairs at 5.18 Å)", "energy_meV_per_magnetic_atom": -13.9}, {"order": "spins opposed in 3/4 of the Co–Mo pairs at 3.73 Å and half of the Co–Co pairs at 5.18 Å", "energy_meV_per_magnetic_atom": -10.1}, {"order": "spins opposed in half of the Co–Mo pairs at 3.73 Å and all of the Co–Co pairs at 5.18 Å", "energy_meV_per_magnetic_atom": -7.0}, {"order": "parallel spins", "energy_meV_per_magnetic_atom": 0}]}, "structure": {"cell": {"a": 5.184, "c": 10.723}, "sites": [["Co", "2a", 0, 0, 0], ["Pa", "2b", 0, 0, 0.5], ["Pa", "2c", 0, 0.5, 0.25], ["Mo", "2d", 0, 0.5, 0.75], ["O", "8g", 0.2012, 0.248, 0.6507], ["O", "8g", 0.2114, 0.7414, 0.1045]], "relaxed_in": "r²SCAN+U (U = 2.3 eV on Co and 2.7 eV on Mo)", "starting_structure": "a calculated one from the Alexandria database"}, "ground_state": {"method": "r²SCAN+U", "program": "dft", "energy_above_hull_meV_per_atom": 15}, "notes_on_the_results": {"notes": ["By their coarse meshes of k-points, the list's energies can be several meV off.", "Spins are opposed in all of the Co–Mo pairs at 3.73 Å and in none of the Co–Co pairs at 5.18 Å.", "This is the lowest state found from seven collinear starts. The list's distances and energies, per Co or Mo atom, are from rougher runs with fewer k-points, on the structure relaxed from parallel spins. With the full k-points, and relaxed only where that promised a gain, this state lies 13.9 meV per Co or Mo atom below parallel spins. Relaxing this order promised next to no gain, so its structure is the one to which the parallel start relaxed. The list leaves out further states, from −6.7 up.", "The electrons with a U may settle in several states, and this is the lowest that a search found in this cell."]}}